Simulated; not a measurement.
{"formula": "CaLaSbTe", "space_group": "R3m", "property": "Mössbauer parameters", "of": {"nucleus": "121Sb"}, "method": {"name": "r²SCAN+rVV10", "program": "dft", "known_error": "In our tests its isomer shifts missed 16 measured ones by 0.5 mm/s on average, and its quadrupole couplings missed 83 measured ones of various elements, three of them Sb's, by 10% in the median."}, "notes": ["The parameters are for atoms at rest. Velocities are for the γ ray of 37.13 keV. The coupling is eQVzz, for the ground level's tabulated quadrupole moment Q of −543 mb (Stone, IAEA, INDC(NDS)-0833, 2021).", "The isomer shift is against InSb, from the density at the nucleus by a straight line that is fitted to the measured shifts of 16 sites. In our tests that line put InSb itself at +0.47 mm/s, and not at zero. How well it ranks similar crystals hasn't been tested.", "Spin–orbit coupling is left out, which can move the gradients at and beside Sb and Te. In our tests it moved some heavy elements' by next to nothing, and Bi's in Bi₂Se₃ by over half.", "The remaining notes are on the crystal's structure and ground state.", "Without spin–orbit coupling, a narrow gap in r²SCAN+rVV10 of a compound of Sb, Te, Hg or Tl can be too wide as well as too narrow.", "With spin–orbit coupling a gap in r²SCAN+rVV10 is usually too narrow, so it needn't be nearer the real one than the gap without."], "values": {"sites": {"Sb": {"isomer_shift_mm_per_s": 1.25, "quadrupole_coupling_mm_per_s": -1.13, "Vzz_1e21_V_per_m2": 2.57, "asymmetry": 0, "Vzz_axis": "along c"}}}, "structure": {"cell": {"a": 4.59, "c": 22.221}, "sites": [["Ca", "3a", 0, 0, 0], ["La", "3a", 0, 0, 0.4921], ["Sb", "3a", 0, 0, 0.7462], ["Te", "3a", 0, 0, 0.2485]], "relaxed_in": "r²SCAN+rVV10", "starting_structure": "a calculated one from the Alexandria database"}, "ground_state": {"method": "r²SCAN+rVV10", "program": "dft", "energy_above_hull_meV_per_atom": 62, "magnetic_order": "none"}, "notes_on_the_results": {"notes": ["By Löwdin's projections, Sb's valence shell holds 1.56 s and 4.09 p electrons, of which the p orbital along the axis of Vzz holds 1.37 electrons, and the two across it 1.36 each on average. These counts move charge from anions to cations, so they compare only between sites with like neighbours, and to about 0.03 electron. In our tests an imbalance of under 0.2 electron followed the gradient poorly. In a few test crystals an s electron was worth about −19 mm/s of shift, and a p electron +1."]}, "run_times": {"this_property": ["r²SCAN+rVV10 single point with electric field gradients (4 atoms, 256 k-points): 13 s on 4 vCPUs (AMD EPYC).", "r²SCAN+rVV10 single point (4 atoms, 256 k-points): 16 s on 4 vCPUs (AMD EPYC).", "Together these used 1.9 vCPU-minutes."]}}